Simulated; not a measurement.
{"reaction": "Cu(hfac)(SMe2) → Cu(hfac) + Me2S", "what": "Loss of SMe2 from (dimethyl sulfide)(hexafluoroacetylacetonato)copper as a neutral molecule, in the gas", "ligands": {"hfac": "hexafluoroacetylacetonato", "SMe2": "dimethyl sulfide"}, "about": "Each species is calculated as one uncharged molecule in vacuum, in its lowest form found, whatever its form in a real solid, liquid or vapour. Molecules are chosen to fill series, and some have never been made.", "series": ["Loss of L from Cu(hfac)L as a neutral molecule, in the gas", "Loss of SMe2 from Cu(SMe2)Z as a neutral molecule, in the gas"], "method": {"program": "The DFT code, in Gaussian basis sets, with all electrons and scalar relativity (X2C).", "structures": "Shapes, conformers and spins were searched with the learned potential OrbMol-v2. The lowest few of each spin were then relaxed in PBE0-D3(BJ), which also gave the harmonic vibrations. That used x2c-TZVPPall on C and H, and the energies' basis on other atoms.", "energies": "Single points on those structures, each with a search for lower electronic states, in x2c-TZVPPall (quadruple zeta from K on) with added diffuse functions, and with no counterpoise correction. Open shells are unrestricted, and so is a singlet where that lowers it. Each species has the spin that is lowest in ωB97M-V, which is the main method. ωB97M(2) is a double hybrid. Its second-order term can fail badly for a partly filled d shell, above all in the first row.", "CCSD(T)": "On restricted Hartree–Fock orbitals, in x2c-TZVPPall, plus MP2's change on going to x2c-QZVPPall with added diffuse functions. Hf to Hg instead have cc-pwCVTZ-PP and cc-pwCVQZ-PP, with core potentials. The valence is correlated, with any shells just under it, and the rest is frozen. It isn't extrapolated to a complete basis.", "thermal_terms": "An ideal gas at 1 bar, of rigid rotors with PBE0-D3(BJ)'s unscaled harmonic vibrations. The entropy of modes under about 100 cm⁻¹ is damped by Grimme's formula. Only one conformer counts, so entropies and free energies of floppy molecules are rough. All the methods share these terms, and the spin–orbit shift.", "charges_and_bond_orders": "Intrinsic charges and spin populations come from the DFT code's own form of intrinsic atomic orbitals, and bond orders are Wiberg–Mayer indices in similar orbitals.", "spin_orbit_coupling": "Only degenerate radicals' first-order lowering is counted, from their PBE0 orbitals, or for a free atom from the DFT code's built-in PBE atom."}, "check_against_measurements": "On 25 measured binding enthalpies of neutral ligands (mostly CO on transition metals, and amines and ethers on group 13), ωB97M-V is off by a mean of 13 kJ/mol (12%), and misses the marks that were set beforehand. Its changes between like molecules are 52% off, and 23 of the 27 clear ones have the right sign. The other methods' mean errors are PBE0-D3(BJ) 14% (a miss), r²SCAN-D4 17% (a miss), ωB97M(2) 27% (a miss), CCSD(T) 9.9% on 18. CCSD(T)'s leaves out 2 cases with a free Cu atom or opposed spins, withheld by a rule made after this check showed that such values can be far off.", "check_of_the_search": "Of 139 random reactions that were searched again, with 2.5 times the effort and other random starts, 0 of 263 species and 2 of 32 saddles came out over 4 kJ/mol lower. The largest fall in a barrier was 41 kJ/mol (13%). The reaction enthalpies moved by a mean of 0.1 kJ/mol (0.04%). That leaves out 1 whose repeat hadn't ended.", "products_less_reactants": {"enthalpy_at_298_K_kJ_per_mol": {"ωB97M-V": 138.4, "PBE0-D3(BJ)": 148.4, "r²SCAN-D4": 168.8, "ωB97M(2)": 156.5, "CCSD(T)": 144.6}, "agreement": "The 5 values agree on its sign. They span 30 kJ/mol, or 22% of ωB97M-V's.", "its_parts_kJ_per_mol": {"ωB97M-V electronic energy": 144.7, "spin–orbit shift": 0.0, "PBE0-D3(BJ) zero-point energy": -4.3, "heating to 298 K": -2.0}, "PBE0-D3(BJ)_entropy_at_298_K_J_per_mol_K": 151, "ωB97M-V_Gibbs_energy_at_1_bar_kJ_per_mol": {"298 K": 93, "500 K": 60, "700 K": 27}, "D3(BJ)_dispersion's_part_of_PBE0's_value_kJ_per_mol": 11.2}, "the_broken_bond_in_PBE0-D3(BJ)": {"ligand": "SMe2", "distances_Å": {"Cu–S": 2.129}, "bond_order": 0.43, "relaxed_force_constant_N_per_m": 144, "ligand's_intrinsic_charge_e": 0.17, "ligand's_Bader_charge_e": 0.15, "electronic_energy_to_part_the_unrelaxed_fragments_kJ_per_mol": 168, "their_relaxation_afterwards_kJ_per_mol": {"the rest": -13, "the ligand": -1}}, "ceilings_on_the_rate": {"method": "A rough ceiling, as no path was searched: the equilibrium constant, times the rate at which the two products would rejoin if every collision of hard spheres 5 Å across did so, and at most kT/h. A barrier to rejoining, a change of spin or the need to line up makes the real rate lower, perhaps by powers of ten. It's the forward rate alone, in the high-pressure limit, so a small molecule at a reactor's pressure can be far slower, and a surface far faster. The rates aren't checked against measurements, and an error of 10 kJ/mol changes one 8-fold at 300 °C. The methods share their entropies, whose error can be tenfold too, and isn't in the spread.", "200 °C": {"log10_of_the_rate_per_s": {"ωB97M-V": 2.6, "PBE0-D3(BJ)": 1.5, "r²SCAN-D4": -0.7, "ωB97M(2)": 0.6, "CCSD(T)": 1.9}, "spread_across_methods_in_powers_of_ten": 3.4, "in_ωB97M-V": {"set_by": "the products' parting", "ΔH_kJ_per_mol": 136, "log10_of_the_prefactor_of_exp(−ΔH/RT)_per_s": 17.6}}, "300 °C": {"log10_of_the_rate_per_s": {"ωB97M-V": 5.3, "PBE0-D3(BJ)": 4.4, "r²SCAN-D4": 2.5, "ωB97M(2)": 3.7, "CCSD(T)": 4.8}, "spread_across_methods_in_powers_of_ten": 2.8, "in_ωB97M-V": {"set_by": "the products' parting", "ΔH_kJ_per_mol": 134, "log10_of_the_prefactor_of_exp(−ΔH/RT)_per_s": 17.5}}, "400 °C": {"log10_of_the_rate_per_s": {"ωB97M-V": 7.2, "PBE0-D3(BJ)": 6.4, "r²SCAN-D4": 4.8, "ωB97M(2)": 5.8, "CCSD(T)": 6.7}, "spread_across_methods_in_powers_of_ten": 2.4, "in_ωB97M-V": {"set_by": "the products' parting", "ΔH_kJ_per_mol": 132, "log10_of_the_prefactor_of_exp(−ΔH/RT)_per_s": 17.5}}}, "species": [{"species": "Cu(hfac)(SMe2)", "name": "(dimethyl sulfide)(hexafluoroacetylacetonato)copper", "formula": "C7H7CuF6O2S", "spin": "singlet", "starts_relaxed": {"by the learned potential": 48, "by DFT, until clearly higher": 4}, "in_PBE0-D3(BJ)": {"bonds_to_the_centre": [{"ligand": "hfac", "count": 1, "binds": "by 2 of its 2 possible donor atoms", "distances_Å": {"Cu–O": [1.959, 1.981]}, "sum_of_those_bonds'_orders": 0.4, "ligand's_intrinsic_charge_e": -0.81}, {"ligand": "SMe2", "count": 1, "distances_Å": {"Cu–S": 2.129}, "bond_order": 0.43, "relaxed_force_constant_N_per_m": 144, "ligand's_intrinsic_charge_e": 0.17}], "angles_degrees": {"O–Cu–O": [94], "O–Cu–S": [130, 136]}, "centre's_charge_e": {"intrinsic": 0.64, "Bader": 0.64}, "dipole_moment_D": 6.68, "highest_filled_level_eV": -6.56, "orbital_gap_eV": 4.51, "zero_point_energy_kJ_per_mol": 379.5, "entropy_at_298_K_J_per_mol_K": 607, "strongest_harmonic_infrared_bands_[cm⁻¹,km/mol]": [[1189, 494], [1232, 480], [1281, 432], [1590, 266], [1703, 414]], "atoms_Å": "Cu 0.000 0.000 0.000; F 3.831 2.151 1.459; C 3.899 0.819 1.424; F 4.597 0.421 2.491; F 4.590 0.473 0.336; C 2.483 0.216 1.366; O 1.831 0.592 0.368; C 2.096 -0.650 2.387; C 0.838 -1.251 2.426; C 0.523 -2.195 3.600; F -0.539 -1.751 4.276; F 1.532 -2.316 4.465; F 0.235 -3.417 3.143; O -0.107 -1.137 1.618; H 2.797 -0.864 3.177; C -2.411 -1.167 -1.719; S -1.454 0.346 -1.516; C -0.626 0.411 -3.113; H -1.760 -2.013 -1.930; H -3.136 -1.032 -2.521; H -2.933 -1.340 -0.780; H -0.027 -0.483 -3.278; H 0.024 1.284 -3.100; H -1.370 0.521 -3.902"}}, {"species": "Cu(hfac)", "name": "(hexafluoroacetylacetonato)copper", "formula": "C5HCuF6O2", "spin": "singlet", "spins_tried": ["singlet", "triplet"], "starts_relaxed": {"by the learned potential": 30, "by DFT, until clearly higher": 4}, "in_PBE0-D3(BJ)": {"bonds_to_the_centre": [{"ligand": "hfac", "count": 1, "binds": "by 2 of its 2 possible donor atoms", "distances_Å": {"Cu–O": [1.897, 1.897]}, "sum_of_those_bonds'_orders": 0.55, "ligand's_intrinsic_charge_e": -0.76}], "angles_degrees": {"O–Cu–O": [110]}, "centre's_charge_e": {"intrinsic": 0.76, "Bader": 0.74}, "dipole_moment_D": 2.57, "highest_filled_level_eV": -7.0, "orbital_gap_eV": 4.3, "zero_point_energy_kJ_per_mol": 176.5, "entropy_at_298_K_J_per_mol_K": 475, "strongest_harmonic_infrared_bands_[cm⁻¹,km/mol]": [[1197, 508], [1225, 279], [1237, 415], [1288, 374], [1522, 434]], "atoms_Å": "Cu 0.000 0.000 0.000; F -2.976 2.127 3.443; C -1.777 1.558 3.316; F -1.729 0.519 4.149; F -0.861 2.445 3.707; C -1.475 1.092 1.879; O -0.338 0.563 1.779; C -2.459 1.305 0.907; C -2.400 0.966 -0.449; C -3.621 1.309 -1.325; F -4.114 0.197 -1.870; F -3.256 2.127 -2.312; F -4.604 1.901 -0.646; O -1.486 0.406 -1.107; H -3.364 1.785 1.241"}}, {"species": "Me2S", "name": "dimethyl sulfide", "formula": "C2H6S", "smiles": "CSC", "spin": "singlet"}], "run_times": ["search over shapes, conformers and spins, with the learned potential OrbMol-v2, 3 runs (9 to 24 atoms): 14 to 187 s each on 4 vCPUs (AMD EPYC).", "PBE0-D3(BJ) relaxations and vibrations, in the DFT code (24 atoms): 2,709 s on 16 vCPUs (Intel Xeon).", "single points in four functionals, with PBE0's charges and bond orders, in the DFT code (24 atoms): 189 s on 16 vCPUs (AMD EPYC).", "PBE0-D3(BJ) relaxations and vibrations, in the DFT code (15 atoms): 491 s on 8 vCPUs (AMD EPYC).", "single points in four functionals, with PBE0's charges and bond orders, in the DFT code (15 atoms): 517 s on 8 vCPUs (AMD EPYC).", "PBE0-D3(BJ) relaxations and vibrations, in the DFT code (9 atoms): 12 s on 4 vCPUs (AMD EPYC).", "single points in four functionals, with PBE0's charges and bond orders, in the DFT code (9 atoms): 29 s on 4 vCPUs (AMD EPYC).", "CCSD(T) in a triple-zeta basis, and MP2 in a quadruple-zeta one, in the DFT code (24 atoms): 68 s on one H200.", "CCSD(T) in a triple-zeta basis, and MP2 in a quadruple-zeta one, in the DFT code (15 atoms): 38 s on one H100.", "CCSD(T) in a triple-zeta basis, and MP2 in a quadruple-zeta one, in the DFT code (9 atoms): 10 s on 8 vCPUs (AMD EPYC).", "PBE0-D3(BJ) single points of the two unrelaxed fragments, in the DFT code (15 atoms): 64 s on 8 vCPUs (AMD EPYC)."]}